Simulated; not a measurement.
{"formula": "MnInO3", "space_group": "P6_3/mmc", "property": "quasiparticle band gap", "method": {"name": "G₀W₀ from r²SCAN, without phonons or spin–orbit coupling, but for the values that name the coupling", "program": "VASP 6.6.1", "known_error": "In our tests on 16 magnetic insulators of 3d metals, G₀W₀ from r²SCAN missed the measured gap, mostly an optical one, by 0.35 eV on average and by 1.1 at worst, and was usually too narrow."}, "notes": ["The d orbitals of Mn are filled as in the ground state, but neither r²SCAN nor G₀W₀ has a U.", "Whether the gap is direct is judged in the zone of the magnetic cell, which is twice as large as the crystal's primitive cell and folds its bands.", "VASP gives the quasiparticle levels, in the ground state's magnetic order, and our own scripts extrapolate them in k-points and basis and interpolate them between k-points.", "The remaining notes are on the crystal's structure and ground state.", "Another structure of this formula, one from the Materials Project in space group P6_3cm, lies 6 meV per atom below the crystal.", "A real form can lie above another if it is made at high pressure or temperature. DFT can also misrank two forms, as r²SCAN puts rutile above anatase, and hcp Co above bcc.", "r²SCAN+U can choose the wrong magnetic order, or give one to a crystal that really has none."], "caution": "The crystal's structure or ground state is in some doubt; see the notes after the results.", "structure": {"cell": {"a": 3.403, "c": 11.599}, "sites": [["Mn", "2c", "1/3", "2/3", 0.25], ["In", "2a", 0, 0, 0], ["O", "2b", 0, 0, 0.25], ["O", "4f", "1/3", "2/3", 0.0852]], "relaxed_in": "r²SCAN+U (U = 1.7 eV on Mn)", "starting_structure": "a calculated one from the Materials Project"}, "values": {"band_gap_eV": 1.42, "gap_type": "indirect", "least_direct_gap_eV": 1.64, "numerical_error_eV": 0.11, "band_gap_with_spin_orbit_eV": 1.42, "band_gap_in_r²SCAN_eV": 0.35, "quasiparticle_weight_at_valence_top": 0.7, "quasiparticle_weight_at_conduction_bottom": 0.72}, "ground_state": {"method": "r²SCAN+U", "program": "our DFT code", "energy_above_hull_meV_per_atom": 7, "band_gap_eV": 0.75, "magnetic_order": "antiferromagnetic", "kind_of_order_is_decided_in_this_method": false}, "notes_on_the_results": {"notes": ["By their charge within the atoms' spheres, the states at the top are 53% Mn d and 34% O p, and those at the bottom 59% Mn d. In these runs r²SCAN's own gap is 0.35 eV. The electrons' permittivity ε∞, in the RPA on r²SCAN's orbitals, is 6.7 on the finest mesh, and 7.7 on the one before. The quasiparticles' weights Z are 0.70 at the top and 0.72 at the bottom.", "Convergence: meshes of 4 and 16 k-points, with the screening and the empty bands cut off at 100 eV, put the two edge states 1.45 eV apart. Extrapolating the mesh changes that by 0.00 eV, and extrapolating the basis by −0.03 eV. These steps are numerical, and only their sum is G₀W₀'s gap. The basis's effect was found on a coarse mesh, with cutoffs of up to 360 eV, and carried to these states by a fit on their orbitals. The gap's numerical error is about ±0.11 eV, mostly from the basis.", "With spin–orbit coupling and the spins along c, the gap is 1.42 eV. The shifts are those of like states in PBEsol+U, at the edges' k-points and others near them in energy. They are found in a fixed potential, so any reordering of the d orbitals is left out. Self-consistent r²SCAN+U was tried first, but didn't finish, or didn't reach this state or find its like levels.", "The remaining notes are on the crystal's structure and ground state.", "The magnetic order is undecided, since the states that were compared may fill their orbitals differently.", "In rougher runs, whose k-points may differ, another magnetic order lies only 1.0 meV per Mn below the one that is given, and has a gap in r²SCAN+U that is about 0.4 eV wider.", "In its magnetic order, a distortion strains the crystal by up to 0.6%, which is averaged out in the structure that is given."]}, "run_times": {"this_property": ["Our DFT code, r²SCAN+U single point with band energies (20 atoms, 288 k-points, bands at 2 k-points, spin-polarised): 19 s on 16 vCPUs (AMD EPYC)."]}}